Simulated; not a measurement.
{"formula": "VW4Ir5", "space_group": "P4/mmm", "property": "magnetic moments under pressure", "method": {"name": "r²SCAN, from cells of slightly less and more volume with the shape and atoms relaxed, at 0 K", "program": "dft", "known_error": "In our tests of r²SCAN on three strongly magnetic metals, the net moment's fall with pressure was within 12% of the measured one in two of them, but three times too small in YFe₂, and in 29 crystals whose d ln m/d ln V was 1 or more, another meta-GGA found no magnetic order in half, and typically differed by a factor of two in the rest."}, "notes": ["The values leave out spin–orbit coupling.", "The remaining notes are on the crystal's structure and ground state.", "r²SCAN can give a metal moments that are too large, or that the real one lacks, and can choose the wrong order."], "caution": "The crystal's structure or ground state is in some doubt; see the notes after the results.", "values": {"log_moment_slope_with_log_volume": 10.3, "hydrostatic_bulk_modulus_GPa": 341}, "structure": {"cell": {"a": 2.757, "c": 19.276}, "sites": [["V", "1a", 0, 0, 0], ["W", "2g", 0, 0, 0.1956], ["W", "2g", 0, 0, 0.3985], ["Ir", "1d", 0.5, 0.5, 0.5], ["Ir", "2h", 0.5, 0.5, 0.0949], ["Ir", "2h", 0.5, 0.5, 0.297]], "relaxed_in": "r²SCAN", "starting_structure": "a calculated one from the Alexandria database"}, "ground_state": {"method": "r²SCAN", "program": "dft", "energy_above_hull_meV_per_atom": 18, "magnetic_order": "antiferromagnetic"}, "notes_on_the_results": {"notes": ["With 2% less and more volume (steps of 0.02 in ln V), and the shape and atoms relaxed, in the same magnetic order, the pressure changes by +7.14 and −6.49 GPa, which is a bulk modulus of 341 GPa. Each 1% of volume changes a by 0.34% and c by 0.32%.", "The integral of the spin density's size, which is 0.05 μB per atom, changes by −19.58% when squeezed and by +21.50% when stretched, so d ln m/d ln V is 10.27.", "The remaining notes are on the crystal's structure and ground state.", "In its magnetic order, a distortion shifts atoms by up to 0.01 Å, which is averaged out in the structure that is given."]}, "run_times": {"this_property": ["r²SCAN relaxation in a fixed cell, 6 runs (40 atoms, 225 k-points, spin-polarised): from 5.0 min (2 steps) to 13 min (4 steps) on 16 vCPUs (Intel Xeon), summing to 56 min."]}}